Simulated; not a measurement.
{"material": "amorphous Ta₅₃Zr₄₇", "nominal_atomic_percent": {"Ta": 53.0, "Zr": 47.0}, "how_its_cells_were_made": "The learned potential PET-MAD-S 1.6 cooled 6 melts of about 100 atoms (starting temperature 2500 to 2600 K) at 19 to 180 K/ps, with its pressure corrected to DFT's, to 45% of their starting temperature, and then to 300 K in a few ps. VASP, in r²SCAN at one k-point, without spin, then relaxed each glass's atoms and volume at 0 K. So fast a quench leaves more disorder than a real glass has, and the composition may really crystallise or unmix.", "cell": "Number 2 of 6. One cell's values scatter about the glass's.", "atoms_in_the_cell": {"Ta": 54, "Zr": 48}, "structure": {"method": "A learned potential's quench, relaxed in r²SCAN by VASP.", "cubic_cell_side_angstrom": 12.815, "positions_angstrom": {"Ta": [[7.29, 5.5, 6.23], [12.09, 4.49, 12.14], [8.65, 10.56, 12.61], [3.73, 5.08, 1.34], [11.69, 7.25, 5.72], [5.05, 0.68, 10.69], [0.82, 11.79, 11.78], [11.53, 10.58, 8.29], [9.73, 2.25, 2.74], [6.45, 9.8, 4.08], [9.39, 1.05, 5.14], [1.32, 1.55, 6.31], [7.93, 0.3, 11.14], [2.49, 6.96, 3.3], [5.65, 3.33, 6.78], [1.07, 5.82, 1.13], [1.7, 8.95, 5.41], [2.75, 6.39, 9.45], [4.41, 2.92, 12.37], [10.08, 5.64, 7.5], [6.93, 2.96, 11.4], [8.98, 10.34, 3.12], [10.21, 7.61, 3.37], [2.86, 3.74, 7.13], [9.2, 4.98, 2.13], [2.88, 0.55, 0.3], [1.6, 11.76, 4.56], [4.46, 3.54, 9.49], [9.25, 8.25, 11.28], [3.23, 8.68, 7.69], [4.63, 8.36, 10.03], [12.14, 2.18, 4.47], [3.26, 9.6, 2.93], [6.38, 12.0, 8.48], [7.29, 6.41, 3.78], [8.54, 2.99, 6.95], [7.43, 2.47, 1.23], [9.87, 2.48, 12.72], [1.64, 1.19, 2.97], [5.18, 5.55, 11.18], [6.7, 0.64, 6.15], [6.88, 1.84, 8.86], [5.17, 7.54, 2.3], [9.13, 12.75, 1.19], [5.9, 0.19, 0.48], [4.08, 12.16, 2.73], [12.46, 6.03, 3.46], [1.81, 3.0, 0.8], [1.26, 11.43, 1.82], [2.34, 6.36, 6.24], [2.34, 4.62, 11.49], [6.41, 5.06, 1.42], [0.5, 6.8, 11.16], [10.14, 8.28, 8.21]], "Zr": [[8.77, 10.49, 9.37], [8.17, 7.93, 1.53], [3.32, 7.48, 12.55], [11.88, 12.66, 6.34], [4.56, 2.34, 2.35], [7.54, 7.32, 9.34], [0.57, 4.33, 9.14], [11.45, 9.96, 5.43], [4.67, 5.05, 4.46], [4.4, 11.16, 5.77], [0.07, 4.65, 6.07], [1.57, 11.18, 7.36], [8.63, 8.07, 5.73], [3.67, 10.66, 12.73], [7.06, 0.02, 3.33], [3.61, 11.32, 9.56], [6.25, 9.32, 7.56], [0.09, 8.92, 3.09], [6.45, 7.75, 12.24], [6.24, 10.31, 1.45], [4.81, 7.92, 5.21], [2.0, 3.92, 3.83], [10.74, 5.96, 10.13], [9.73, 2.8, 9.97], [12.21, 0.76, 1.02], [11.19, 10.4, 1.03], [4.93, 6.11, 7.79], [2.39, 1.68, 10.24], [11.15, 7.09, 0.59], [8.55, 5.32, 12.06], [7.42, 4.64, 9.06], [1.02, 8.89, 0.42], [0.26, 7.7, 8.17], [9.97, 4.62, 4.85], [11.38, 2.7, 7.39], [12.77, 0.24, 9.06], [11.23, 12.28, 3.42], [7.21, 3.22, 4.13], [9.36, 0.3, 8.21], [10.65, 12.47, 11.27], [4.02, 0.94, 7.8], [12.63, 2.03, 11.27], [3.92, 1.49, 4.97], [1.74, 9.4, 10.17], [12.06, 3.62, 2.03], [8.57, 11.09, 6.07], [6.31, 10.49, 10.97], [11.72, 9.44, 10.86]]}}, "density": {"method": "The volume that VASP's r²SCAN gave after the learned potential's quench.", "known_error": "Against 31 measured amorphous metals it was 3% high on average, and its root-mean-square error in a change was 9%.", "g_per_cm3": 11.2}, "resistivity": {"method": "Calculated by the Kubo–Greenwood formula, in r²SCAN without spin, by our plane-wave PAW DFT code, at 500 eV on a shifted 3×3×3 mesh. The formula's delta function is broadened to a half-width of 0.1 eV at 1/e of its height. The conductivity is averaged over the axes. The structure is VASP's relaxed one, with no thermal motion, so the temperature enters only by the Fermi function. Spin–orbit coupling, localisation beyond the cell, and a real sample's impurities, voids and surfaces are left out.", "known_error": "It narrowly missed our bar on 93 measured amorphous metals with under 40% of Mn, Fe and Co. It was about 10% low on average, and the root-mean-square error of the logarithm was 26% (32% among films), against 53% for one constant. By a split made afterwards, the 71 that are based on transition metals give 21% against 28%, with 83% of clearly different pairs in the right order, where our bar is 85%. All ten that measure over 300 µΩ cm came out at 0.4 to 0.7 of that. Only one of the 93 held nitrogen, and none was a boride or phosphide of an early transition metal.", "cautions": ["Some of these results are doubtful; see the notes after them."], "at_300_k_microohm_cm": 137.0, "at_other_broadenings_microohm_cm": {"0.05 eV": 134.0, "0.2 eV": 136.0, "0.4 eV": 129.0}, "notes_on_the_results": {"cautions": ["In this cell, Bragg reflections are stronger than in most of our glasses, and such partial order can lower the resistivity.", "Among the checked alloys that were calculated at 100 to 200 µΩ cm, one constant did as well as this method (22%), so a small difference from another such alloy may not be real."]}}, "density_of_states": {"method": "Our sums over the same levels, in r²SCAN without spin, by our plane-wave PAW DFT code, each broadened by exp(−x²/s²) with s = 0.15 eV, and counting both spins.", "known_error": "It wasn't checked against measurements. A measured Sommerfeld coefficient is larger than the bare one, by the electrons' coupling to vibrations and spins.", "at_the_fermi_level_per_ev_and_atom": 1.0}, "run_times": ["r²SCAN ground state and Kubo–Greenwood sums in our DFT code (102 atoms): 461 s on 16 vCPUs (AMD EPYC)."]}